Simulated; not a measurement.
{"formula": "NpSnCl6", "space_group": "R-3", "property": "magnetic ground state among collinear orders", "method": {"name": "r²SCAN+U (U = 1 eV on Np)", "program": "dft", "known_error": "Our tests don't give its error for the magnetic order of a compound of Np or Pu, and it can choose the wrong order, or give one to a crystal that really has none."}, "notes": ["The moments are spins alone, and a site's is that within a sphere whose radius is about 0.4 of its atom's shortest bond.", "The values with spin–orbit coupling rest on a further run, with no atom moved and the spins started along c. All the others leave it out. A small change in an actinide's spin doesn't show that the coupling matters little.", "The moments on neptunium are the spins alone, without the orbital moment, which opposes the spin and is usually as large or larger. The real moments on neptunium, and their order, may be quite different, or they may vanish."], "caution": "Some of these results are doubtful; see the notes after them.", "structure": {"cell": {"a": 6.683, "c": 18.792}, "sites": [["Np", "3a", 0, 0, 0], ["Sn", "3b", 0, 0, 0.5], ["Cl", "18f", 0.0112, 0.3261, 0.9195]], "relaxed_in": "r²SCAN+U (U = 1 eV on Np)", "starting_structure": "a calculated one from the Open Quantum Materials Database"}, "values": {"magnetic_order": "ferromagnetic", "kind_of_order_is_decided_in_this_method": false, "net_moment_μB_per_formula_unit": 3.0, "magnetisation_T": 0.14, "site_moments_μB": {"Np": 2.89}, "with_spin_orbit": {"sizes_of_spin_moments_μB": {"Np": 2.74}, "net_spin_moment_μB_per_formula_unit": 2.87}, "without_it_on_the_same_k_points": {"sizes_of_spin_moments_μB": {"Np": 2.89}, "net_spin_moment_μB_per_formula_unit": 3.0}, "list_of_orders": [{"order": "spins opposed in 2/3 of the Np–Np pairs at 6.68 Å and 2/3 at 7.36 Å", "energy_meV_per_magnetic_atom": -0.8}, {"order": "spins opposed in 2/3 of the Np–Np pairs at 6.68 Å and 1/3 at 7.36 Å", "energy_meV_per_magnetic_atom": -0.7}, {"order": "spins opposed in none of the Np–Np pairs at 6.68 Å and all at 7.36 Å", "energy_meV_per_magnetic_atom": -0.4}, {"order": "parallel spins", "energy_meV_per_magnetic_atom": 0}]}, "ground_state": {"method": "r²SCAN+U", "program": "dft", "energy_above_hull_meV_per_atom": 74}, "notes_on_the_results": {"notes": ["By their coarse meshes of k-points, the list's energies can be several meV off.", "The lowest orders that were compared lie within 1 meV per magnetic atom of each other, so in this method the crystal would order only below about 10 K, if at all, unless other pairs of spins couple more strongly.", "The magnetic order is undecided, since the lowest states are too close to rank with confidence. One of them has opposed spins and no net moment, and the values are for another.", "This is the lowest state found from five collinear starts. The list's distances and energies, per Np, are from rougher runs with fewer k-points, on the structure relaxed from parallel spins. With the full k-points, and relaxed only where that promised a gain, the best other state lies 0.1 meV per Np higher. The gap depends on the order: in r²SCAN+U and on the same k-points, another state, with opposed spins and no net moment, has a gap that is 0.08 eV wider. In the rougher runs, an opposed order at −0.7 meV per Np has a gap in r²SCAN+U that is 0.18 eV wider than parallel spins'. The list leaves out the state without moments, which lies at +2673.", "The electrons with a U may settle in several states, and this is the lowest that a search found in this cell."]}}